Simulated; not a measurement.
{"formula": "NbV6Mo", "space_group": "Amm2", "property": "orbital make-up of the electronic states", "method": {"name": "r²SCAN, with Löwdin's projections of the states", "program": "our DFT code", "known_error": "In our tests on 61 crystals, our DFT code and VASP agreed within 0.05 eV on a centre and 1 point on a share nine times in ten, but another choice of orbitals often changes a share by 10 to 60% of itself, and typically moves a centre by 0.1 eV, or by 0.3 for an early metal's d and 0.7 for a metal's p."}, "notes": ["Our DFT code projects the states on free atoms' orbitals, made orthogonal by Löwdin's method, and our own script averages over energy, so counts and shares are approximate.", "A shell's centre is the mean energy of the middle 80% of its filled states, over all its element's atoms, and its marks are the means around their 10% and 90% points. Its count includes its share of the bonds, so a formally empty shell has one too.", "Energies are from the Fermi level, and states are counted down to −17 eV. A shell may have gaps between its marks, so its centre is a mean and needn't be a level. Weight in a distant band can pull a mark far out, and the centre too.", "Densities of states are of both spins, and are converged to about 5%, except beside narrow peaks and in dips. Those at the Fermi level are averaged over about 0.1 eV, so beside a steep edge they take in its tail.", "The rest of the states lies in shells that aren't named, such as most elements' outer s, or in no orbital, as between the atoms. Most metals' empty p shells aren't projected on, so their neighbours' counts and shares take in part of that weight.", "The remaining notes are on the crystal's structure and ground state.", "r²SCAN can give a metal moments that are too large, or that the real one lacks, and can choose the wrong order."], "structure": {"cell": {"a": 4.354, "b": 8.563, "c": 6.15}, "sites": [["Nb", "2a", 0, 0, 0], ["V", "2a", 0, 0, 0.5006], ["V", "2b", 0.5, 0, 0.2562], ["V", "4d", 0, 0.2449, 0.2504], ["V", "4e", 0.5, 0.2465, 0.4994], ["Mo", "2b", 0.5, 0, 0.7446]], "relaxed_in": "r²SCAN", "starting_structure": "a calculated one from the Alexandria database"}, "values": {"filled_shells": {"Nb 4d": {"electrons_per_atom": 4.5, "centre_eV": -2.09, "lower_mark_eV": -3.6, "upper_mark_eV": -0.5}, "V 3d": {"electrons_per_atom": 3.9, "centre_eV": -1.47, "lower_mark_eV": -3.1, "upper_mark_eV": -0.3}, "Mo 4d": {"electrons_per_atom": 5.5, "centre_eV": -2.15, "lower_mark_eV": -3.6, "upper_mark_eV": -0.7}}, "states_at_the_fermi_level_per_eV_per_atom": 1.3, "mean_states_per_eV_per_atom_in_ranges_from_the_fermi_level": {"−1.5 to 0 eV": 1.51, "−0.3 to 0 eV": 1.28, "0 to 0.3 eV": 1.19, "0 to 1.5 eV": 0.78}, "shares_at_the_fermi_level_percent": {"V 3d": 77, "Nb 4d": 7, "Mo 4d": 4, "the rest": 12}, "states_at_the_fermi_level_per_eV_per_atom_of_its_element": {"Nb 4d": 0.69, "V 3d": 1.33, "Mo 4d": 0.42}}, "ground_state": {"method": "r²SCAN", "program": "our DFT code", "energy_above_hull_meV_per_atom": 60, "magnetic_order": "antiferromagnetic"}, "notes_on_the_results": {"notes": ["Within 1.5 eV of the Fermi level the density of states, per eV and atom and averaged over about 0.1 eV, is highest (1.87) at −1.40 eV. It stays above half of that from −1.88 to +0.38 eV, which reaches beyond those 1.5 eV. Within 1.5 eV of the Fermi level it is lowest (0.44) at +0.80 eV."]}, "run_times": {"this_property": ["Our DFT code, r²SCAN single point with density of states (16 atoms, 192 k-points, 1,320-point k-mesh for the density of states, spin-polarised): 4.8 min on 16 vCPUs (AMD EPYC)."]}}